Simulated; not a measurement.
{"formula": "ScIr5Al4", "space_group": "P4/mmm", "property": "Bader charges", "method": {"name": "r²SCAN, with Bader's analysis of the density", "program": "our DFT code", "known_error": "In our tests on over 100 crystals, our DFT code's and VASP's mean charges of an element differed by 0.01 e in the median, and by about 0.3 e at most, in perchlorates, where our DFT code's match a calculation with all the electrons."}, "notes": ["Sites are numbered by element in the order of the structure's list, and are given only where an element's atoms differ by 0.05 e or more.", "A Bader charge is not an oxidation state: in a salt it's usually smaller, and in an alloy it also counts how the atoms share the space.", "Our own script averages the atoms' charges, and gives any maximum of the density on a bond between two like atoms of a non-metal or metalloid to those atoms.", "Electrons between the atoms, as in an electride, count as an atom's unless the density has a maximum there.", "The values leave out spin–orbit coupling."], "values": {"mean_charges_e": {"Sc": 1.61, "Ir": -2.14, "Al": 2.27}, "charges_of_unlike_sites_e": {"Ir1": -2.21, "Ir2": -2.04, "Ir3": -2.21}, "mean_basin_volumes_Å3": {"Sc": 9.7, "Ir": 22.9, "Al": 4.2}}, "structure": {"cell": {"a": 2.981, "c": 15.838}, "sites": [["Sc", "1a", 0, 0, 0], ["Ir", "1d", 0.5, 0.5, 0.5], ["Ir", "2h", 0.5, 0.5, 0.1196], ["Ir", "2h", 0.5, 0.5, 0.3111], ["Al", "2g", 0, 0, 0.2099], ["Al", "2g", 0, 0, 0.4039]], "relaxed_in": "r²SCAN", "starting_structure": "a calculated one from the Alexandria database"}, "ground_state": {"method": "r²SCAN", "program": "our DFT code", "energy_above_hull_meV_per_atom": 12, "magnetic_order": "none"}, "run_times": {"this_property": ["Our DFT code, r²SCAN single point with Bader charges (10 atoms, 676 k-points): 20 s on 4 vCPUs (AMD EPYC)."]}}